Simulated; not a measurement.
{"formula": "Y2HfO5", "space_group": "C2/c", "property": "band gap under pressure", "method": {"name": "r²SCAN, from cells of slightly less and more volume with the shape and atoms relaxed, at 0 K", "program": "dft", "known_error": "In our tests of r²SCAN on nine mostly stiff crystals without moments, the gap's dE/d ln V was on average 1.0 eV from the measured one and its dE/dP 7 meV per GPa, though a soft crystal's error per GPa can be many times that."}, "notes": ["The slopes leave out spin–orbit coupling, which can change them.", "The remaining notes are on the crystal's structure and ground state.", "The gap in r²SCAN is typically 20 to 30% too narrow, by our tests."], "caution": "The crystal's structure or ground state is in some doubt; see the notes after the results.", "values": {"gap_slope_with_pressure_meV_per_GPa": 15.0, "gap_slope_with_log_volume_eV": -2.25, "least_direct_gap_slope_with_log_volume_eV": -2.04, "hydrostatic_bulk_modulus_GPa": 151}, "structure": {"cell": {"a": 11.781, "b": 5.483, "c": 7.63, "beta": 113.63}, "sites": [["Y", "8f", 0.1397, 0.4939, 0.2527], ["Hf", "4a", 0, 0, 0], ["O", "4e", 0, 0.1773, 0.25], ["O", "8f", 0.0747, 0.3261, 0.9573], ["O", "8f", 0.174, 0.1541, 0.6461]], "relaxed_in": "r²SCAN", "starting_structure": "a calculated one from the Materials Project"}, "ground_state": {"method": "r²SCAN", "program": "dft", "energy_above_hull_meV_per_atom": 65, "band_gap_eV": 5.16, "band_gap_with_spin_orbit_eV": 5.15, "magnetic_order": "none"}, "notes_on_the_results": {"notes": ["With 2% less and more volume (steps of 0.02 in ln V), and the shape and atoms relaxed, the pressure changes by +3.10 and −2.92 GPa, which is a bulk modulus of 151 GPa. Each 1% of volume changes a by 0.18%, b by 0.33% and c by 0.41%, and the angles too.", "The r²SCAN gap changes by +44 meV when squeezed and by −46 meV when stretched, so dE/d ln V is −2.25 eV and dE/dP is 15.0 meV per GPa.", "The least direct gap changes by +41 meV when squeezed and by −41 meV when stretched, so its dE/d ln V is −2.04 eV and its dE/dP is 13.6 meV per GPa.", "The remaining notes are on the crystal's structure and ground state.", "Another structure of this formula, one from the Materials Project in space group Pnma, lies 33 meV per atom below the crystal."]}, "run_times": {"this_property": ["r²SCAN relaxation in a fixed cell, 7 runs (16 atoms, 200 k-points): from 18 s (4 steps) to 32 s (3 steps) on 16 vCPUs, summing to 2.6 min.", "r²SCAN single point with band energies, 3 runs (16 atoms, 45 k-points, bands at 53 k-points): 8 to 11 s each on 16 vCPUs, summing to 27 s.", "Together these used 50 vCPU-minutes."]}}